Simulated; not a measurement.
{"material": "PtS₂ on HfS₂, antiparallel", "series": ["One layer on HfS₂, antiparallel, on a common lattice: the upper layer changes", "PtS₂ on one layer, antiparallel, on a common lattice: the lower layer changes"], "method": "Plane-wave PAW DFT in VASP, with static nuclei and a dipole correction, for a free-standing stack. It's relaxed in r²SCAN+rVV10 at 400 eV and 12×12 k-points, and again in each of rev-vdW-DF2, optB86b-vdW and LDA, on that method's own lattice. The layers are strained to one lattice, at which their tensions cancel, so there is no moiré. HSE06-D3(BJ) gives single points on the r²SCAN+rVV10 structures, at 350 eV and 9×9 k-points. Levels are generalised Kohn–Sham ones, on the mesh and the lines of symmetry, or for HSE06 on its mesh and at the main method's edges and valleys. Spin–orbit coupling is left out unless it's named, and starts with spin were tried in r²SCAN+rVV10. Each layer's type of structure is assumed, and it may never have been made in that form. The whole upper layer is shifted along the cell's long diagonal, and at each shift only its mean place in the plane is held. Each stacking keeps its symmetry, which in the hollows is threefold. Barriers and stresses are read from a Fourier series through those energies and slopes. Real bilayers switch by moving their walls, so the barrier gives no coercive field. The FFT grids are set by hand, so that compared runs share them, and VASP warns wherever one is under its accurate size.", "definitions": "In the eclipsed stacking the facing anions lie over each other, and the hollow ones are a third and two thirds of the cell's long diagonal from it. A stacking's letters are its planes' sites from the bottom, with capitals for the anions and a space between layers. Two layers are parallel if the sites run the same way from the first plane of each to its second. The binding energy is against the layers alone on the same lattice, per area of one interface, and a spacing is between the facing planes of atoms. The potential's step is the electrostatic potential in the vacuum above less that below, and so is positive where the dipole points up. An electron's vacuum level is that much higher below than above. The polarisation is the dipole per area, which is ε₀ times the step. The moved electrons are those that cross the middle of a gap as the layers are put together.", "known_errors": ["Against measurements, r²SCAN+rVV10's mean absolute error, as a share of their mean, is 16% for the steps of BN's and four dichalcogenides' parallel stacks of 2 to 6 layers (chiefly Wang et al., arXiv:2108.07659, and Cao et al., arXiv:2407.20303; 14 values, mostly too low; 18% in changes between like cases, with 13 of 16 the right way; mark met); 2.8% for a BN bilayer's steps up to 1.7 GPa (arXiv:2609.30491; 5 values, mostly too high; 13% in changes between like cases, with 10 of 10 the right way; mark met); 6% for the splittings at K between the layers of WSe₂ (2 values; 36% in changes between like cases, with 1 of 1 the right way; mark met); 7% for bilayers' shear modes (10 values, mostly too low; 29% in changes between like cases, with 4 of 4 the right way; mark met); 6% for their breathing modes (7 values, mostly too low; 48% in changes between like cases, with 5 of 5 the right way; mark met); 51% for a shear wall's width in WS₂ (Weston et al., arXiv:1911.12664, who don't define it; 1 value, too high; mark missed); 0.3% for hexagonal layers' lattice constants, against their bulk crystals' (11 values, mostly too high; 2.2% in changes between like cases, with 53 of 53 the right way; mark met); 1.6% for the distances between layers' middles, against their bulk crystals' (13 values, mostly too high; 3.4% in changes between like cases, with 67 of 67 the right way; mark met). The marks are our own, and were set beforehand.", "Barriers and binding energies weren't checked against measurements. In an early sample of these bilayers, the bridge's energy differs from the RPA's by 6% (40 cases, and 30% at worst) in r²SCAN+rVV10, and by 77% (40 cases, mostly above, and 124% at worst) in HSE06-D3(BJ). Neither the RPA nor HSE06-D3(BJ) has its own spacings, on which that energy depends steeply.", "The LDA has no long-range dispersion. Its binding energies in an early sample of bilayers differ from r²SCAN+rVV10's by 34% (144 cases, mostly below, and 50% at worst).", "In an early sample, Quantum ESPRESSO differs from VASP by 7% (47 cases, mostly below, and at worst −9.9 against +1.9 mV) in the step, and 11% (56 cases, mostly below, and 18% at worst) in the bridge's energy. Each such percentage is the sum of the differences' sizes over the sum of the values'. A later case can differ by more than the sample's worst.", "A Janus layer's own step differs between the codes through Quantum ESPRESSO's potentials, which were made for PBE. In one MoSSe layer its step is 11% under VASP's with PseudoDojo's and 5% over with SG15's, while harder potentials move VASP's by under 2%.", "Band edges and gaps weren't checked against measurements. These methods' gaps, HSE06's included, are usually under a free layer's quasiparticle gap."], "layers_from_the_bottom": [{"layer": "HfS₂", "structure": "octahedral (T)", "r²SCAN+rVV10": {"own_lattice_constant_A": 3.627, "strain_percent": -1.47, "size_of_its_own_step_V": 0.0}}, {"layer": "PtS₂", "structure": "octahedral (T)", "r²SCAN+rVV10": {"own_lattice_constant_A": 3.527, "strain_percent": 1.31, "size_of_its_own_step_V": 0.0}}], "symmetry": "The two hollow stackings aren't related by symmetry, so they can differ in energy, and their dipoles needn't be opposite.", "lattice_constant_A": {"r²SCAN+rVV10": 3.574, "rev-vdW-DF2": 3.58, "optB86b-vdW": 3.576, "LDA": 3.54}, "binding_energy_in_the_lower_hollow_meV_per_A2": {"r²SCAN+rVV10": 18.08, "LDA": 12.23}, "stackings": {"first hollow": {"sites": "AbC AcB", "spacing_A": {"r²SCAN+rVV10": 3.024, "rev-vdW-DF2": 2.944, "optB86b-vdW": 2.952, "LDA": 2.815}, "potential's_step_mV": {"r²SCAN+rVV10": -41.3, "rev-vdW-DF2": -58.1, "optB86b-vdW": -51.1, "LDA": -48.5, "HSE06-D3(BJ)": -40.5}, "upward_force_left_on_the_upper_layer_eV_per_A_per_cell": {"HSE06-D3(BJ)": -0.111}, "electrons_moved_up_1e12_per_cm2": {"r²SCAN+rVV10": [1.19]}, "shear_mode_of_rigid_layers_per_cm": {"r²SCAN+rVV10": 16.1, "rev-vdW-DF2": 16.2, "optB86b-vdW": 16.1, "LDA": 17.0}, "breathing_mode_of_rigid_layers_per_cm": {"r²SCAN+rVV10": 30.9, "rev-vdW-DF2": 31.9, "optB86b-vdW": 31.6, "LDA": 33.9}, "gap_eV": {"r²SCAN+rVV10": 1.282, "rev-vdW-DF2": 0.936, "rev-vdW-DF2 with spin–orbit coupling": 0.879, "optB86b-vdW": 0.945, "LDA": 0.759, "HSE06": 1.805}, "valence_and_conduction_edges_against_the_vacuum_above_eV": {"r²SCAN+rVV10": [-6.522, -5.24], "rev-vdW-DF2": [-6.395, -5.459], "rev-vdW-DF2 with spin–orbit coupling": [-6.335, -5.455], "optB86b-vdW": [-6.358, -5.413], "LDA": [-6.298, -5.539], "HSE06": [-6.865, -5.059]}, "their_places": {"r²SCAN+rVV10": ["0.25 of the way from Γ to K, with 20% and 80% on the layers from the bottom", "M, with 99% and 1% on the layers from the bottom"], "rev-vdW-DF2 with spin–orbit coupling": ["0.27 of the way from Γ to K, with 19% and 81% on the layers from the bottom", "M, with 99% and 1% on the layers from the bottom"], "HSE06": ["0.25 of the way from Γ to K, with 25% and 75% on the layers from the bottom", "M, with 99% and 1% on the layers from the bottom"]}}, "second hollow": {"sites": "AbC BaC", "energy_over_the_first_hollow_meV_per_cell": {"r²SCAN+rVV10": 10.65, "optB86b-vdW": 9.69, "LDA": 15.76, "HSE06-D3(BJ)": 9.39}, "spacing_A": {"r²SCAN+rVV10": 3.054, "rev-vdW-DF2": 2.965, "optB86b-vdW": 2.976, "LDA": 2.839}, "potential's_step_mV": {"r²SCAN+rVV10": -159.5, "rev-vdW-DF2": -201.6, "optB86b-vdW": -189.3, "LDA": -239.4, "HSE06-D3(BJ)": -142.0}, "upward_force_left_on_the_upper_layer_eV_per_A_per_cell": {"HSE06-D3(BJ)": -0.112}, "electrons_moved_up_1e12_per_cm2": {"r²SCAN+rVV10": [4.57]}, "shear_mode_of_rigid_layers_per_cm": {"r²SCAN+rVV10": 14.0, "rev-vdW-DF2": 14.4, "optB86b-vdW": 14.2, "LDA": 14.4}, "breathing_mode_of_rigid_layers_per_cm": {"r²SCAN+rVV10": 28.6, "rev-vdW-DF2": 29.3, "optB86b-vdW": 29.1, "LDA": 29.7}, "gap_eV": {"r²SCAN+rVV10": 1.188, "rev-vdW-DF2": 0.819, "rev-vdW-DF2 with spin–orbit coupling": 0.754, "optB86b-vdW": 0.833, "LDA": 0.607, "HSE06": 1.732}, "valence_and_conduction_edges_against_the_vacuum_above_eV": {"r²SCAN+rVV10": [-6.544, -5.356], "rev-vdW-DF2": [-6.418, -5.599], "rev-vdW-DF2 with spin–orbit coupling": [-6.349, -5.595], "optB86b-vdW": [-6.381, -5.549], "LDA": [-6.332, -5.725], "HSE06": [-6.891, -5.159]}, "their_places": {"r²SCAN+rVV10": ["0.25 of the way from Γ to K, with 17% and 83% on the layers from the bottom", "M, with 99% and 1% on the layers from the bottom"], "rev-vdW-DF2 with spin–orbit coupling": ["0.30 of the way from Γ to K, with 16% and 84% on the layers from the bottom", "M, with 99% and 1% on the layers from the bottom"], "HSE06": ["0.27 of the way from Γ to K, with 22% and 78% on the layers from the bottom", "M, with 99% and 1% on the layers from the bottom"]}}, "bridge": {"sites": "midway between the hollows", "energy_over_the_first_hollow_meV_per_cell": {"r²SCAN+rVV10": 20.0, "LDA": 22.73, "HSE06-D3(BJ)": 27.81}, "spacing_A": {"r²SCAN+rVV10": 3.138, "LDA": 2.935}, "potential's_step_mV": {"r²SCAN+rVV10": -57.6, "LDA": -71.6, "HSE06-D3(BJ)": -55.5}, "upward_force_left_on_the_upper_layer_eV_per_A_per_cell": {"HSE06-D3(BJ)": -0.107}}, "eclipsed": {"sites": "AbC CbA", "energy_over_the_first_hollow_meV_per_cell": {"r²SCAN+rVV10": 77.76, "optB86b-vdW": 77.73, "LDA": 71.89, "HSE06-D3(BJ)": 122.92}, "spacing_A": {"r²SCAN+rVV10": 3.633, "rev-vdW-DF2": 3.535, "optB86b-vdW": 3.536, "LDA": 3.455}, "potential's_step_mV": {"r²SCAN+rVV10": 95.8, "rev-vdW-DF2": 118.9, "optB86b-vdW": 119.4, "LDA": 183.8, "HSE06-D3(BJ)": 74.8}, "upward_force_left_on_the_upper_layer_eV_per_A_per_cell": {"HSE06-D3(BJ)": -0.094}}}, "sliding_between_the_hollows": {"change_in_the_step_from_the_first_to_the_second_mV": {"r²SCAN+rVV10": -118.2, "rev-vdW-DF2": -143.5, "optB86b-vdW": -138.2, "LDA": -191.0, "HSE06-D3(BJ)": -101.5}, "half_the_change_in_polarisation_pC_per_m": {"r²SCAN+rVV10": 0.523, "rev-vdW-DF2": 0.635, "optB86b-vdW": 0.612, "LDA": 0.845, "HSE06-D3(BJ)": 0.449}, "methods_agree_on_that_change's_sign": "yes", "methods_agree_on_the_lower_hollow": "yes", "barrier_from_the_lower_hollow_meV_per_cell": {"r²SCAN+rVV10": 20.52, "LDA": 23.98}, "barrier_from_the_lower_hollow_meV_per_A2": {"r²SCAN+rVV10": 1.856, "LDA": 2.209}, "barrier_from_the_higher_hollow_meV_per_cell": {"r²SCAN+rVV10": 9.87, "LDA": 8.22}, "largest_shear_stress_out_of_the_lower_hollow_MPa": {"r²SCAN+rVV10": 404.0, "optB86b-vdW": 395.0, "LDA": 458.0}}, "r²SCAN+rVV10_along_the_long_diagonal": {"shift_from_the_eclipsed_stacking_A": [0.0, 1.032, 2.063, 2.579, 3.095, 3.611, 4.127, 5.158], "energy_meV_per_cell": [77.76, 49.39, 0.0, 10.04, 20.0, 17.29, 10.65, 51.57], "spacing_A": [3.633, 3.369, 3.024, 3.079, 3.138, 3.105, 3.054, 3.38], "potential's_step_mV": [95.8, 47.6, -41.3, -36.7, -57.6, -114.7, -159.5, 23.8]}, "r²SCAN+rVV10_structure_in_the_first_hollow": {"cell_A": [[3.0949, -1.7868, 0.0], [3.0949, 1.7868, 0.0], [0.0, 0.0, 23.0]], "fractional_positions": {"S": "0.0000 0.0000 0.3175; 0.6667 0.6667 0.4447; 0.0000 0.0000 0.5762; 0.3333 0.3333 0.6825", "Hf": "0.3333 0.3333 0.3811", "Pt": "0.6667 0.6667 0.6293"}}, "run_times": ["r²SCAN+rVV10 relaxation in VASP, 13 runs (3 to 6 atoms): 53 to 614 s each on 8 vCPUs (AMD EPYC, Intel Xeon).", "r²SCAN+rVV10 relaxation in VASP, 8 runs (3 to 6 atoms): 103 to 712 s each on 16 vCPUs (AMD EPYC).", "r²SCAN+rVV10 single point and bands in VASP, 2 runs (6 atoms): 127 to 148 s each on 16 vCPUs (AMD EPYC).", "r²SCAN+rVV10 single points in VASP, 2 runs (6 atoms): 411 to 456 s each on 8 vCPUs (AMD EPYC, Intel Xeon).", "rev-vdW-DF2 relaxation in VASP, 18 runs (3 to 6 atoms): 35 to 712 s each on 8 vCPUs (AMD EPYC, Intel Xeon).", "rev-vdW-DF2 single point and bands in VASP, 2 runs (6 atoms): 113 to 197 s each on 8 vCPUs (AMD EPYC, Intel Xeon).", "rev-vdW-DF2 single point and bands with spin–orbit coupling in VASP, 2 runs (6 atoms): 434 to 656 s each on 16 vCPUs (AMD EPYC).", "rev-vdW-DF2 single points in VASP, 2 runs (6 atoms): 763 to 1,031 s each on 8 vCPUs (AMD EPYC).", "optB86b-vdW relaxation in VASP, 18 runs (3 to 6 atoms): 29 to 571 s each on 8 vCPUs (AMD EPYC, Intel Xeon).", "optB86b-vdW single point and bands in VASP, 2 runs (6 atoms): 152 to 209 s each on 8 vCPUs (AMD EPYC).", "optB86b-vdW single points in VASP, 2 runs (6 atoms): 653 to 710 s each on 8 vCPUs (AMD EPYC, Intel Xeon).", "LDA relaxation in VASP, 18 runs (3 to 6 atoms): 16 to 1,292 s each on 8 vCPUs (AMD EPYC, Intel Xeon).", "LDA single point and bands in VASP, 2 runs (6 atoms): 288 to 509 s each on 8 vCPUs (AMD EPYC, Intel Xeon).", "LDA single points in VASP, 2 runs (6 atoms): 311 to 632 s each on 8 vCPUs (AMD EPYC, Intel Xeon).", "HSE06-D3(BJ) single point in VASP, 4 runs (6 atoms): 877 to 2,017 s each on 32 vCPUs (AMD EPYC).", "r²SCAN+rVV10 single points with spin in VASP, 2 runs (6 atoms): 535 to 584 s each on 8 vCPUs (Intel Xeon).", "r²SCAN+rVV10 single points of the layers, together and alone, in VASP, 2 runs (6 atoms): 191 to 232 s each on 8 vCPUs (AMD EPYC)."]}